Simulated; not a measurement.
{"material": "Si₀.₂₅Ge₀.₆₈₇₅Sn₀.₀₆₂₅/Ge on Ge(001)", "family": "junctions of silicon, germanium and tin", "design": {"substrate": "Ge", "face": "001", "first": "Si0.25Ge0.6875Sn0.0625", "second": "Ge"}, "junction": "Si₀.₂₅Ge₀.₆₈₇₅Sn₀.₀₆₂₅/Ge on Ge(001)", "substrate": "Ge", "face": "001", "method": "VASP. Each layer is strained to the substrate's lattice and relaxed in r²SCAN+rVV10. Its band edges are HSE06's, plus the shift that spin–orbit coupling gives the valence edge in r²SCAN. A superlattice of the two, relaxed in r²SCAN, lines them up. An alloy's conduction edge is the centre of its lowest unfolded valley. Its valence edge comes from the centre of its cell's three top levels, split again by the standard three-band formula, with its parents' calculated splitting under this strain and the cell's own strength of spin–orbit coupling.", "check_against_measurements": {"summary": "Against 19 measured junctions on (001), the barrier for holes missed by 0.10 eV on average, which passed narrowly. Most were measured by only one laboratory each, 17 have pure silicon as one side, and only three differ in tin, by up to 10%. The four barriers for electrons all join silicon to alloys with at most 35% germanium, so those in germanium-rich or tin alloys are unchecked, as are junctions of germanium with its tin alloys, the (110) face and the gaps.", "properties": {"barrier for holes": {"bar": "met", "least_change_taken_as_resolved": "0.2 eV"}, "barrier for electrons": {"bar": "missed, with only four measured junctions against the six needed, though those were 0.05 eV off on average", "least_change_taken_as_resolved": "0.2 eV"}}}, "limits": "The atoms are at rest and the interfaces abrupt. Each layer is taken as coherent and uniform, whether or not it could be grown so. This method's gaps are mostly too small, by up to about 0.3 eV in cubic III–V compounds, 0.5 in cubic II–VI ones and 0.9 in ZnO, so it can close a narrow gap that is really open. Against the centre of the top levels in cells of 256 atoms, in r²SCAN without spin–orbit coupling, an alloy's valence edge was mostly within 0.04 eV, but up to 0.12 too low in alloys of very unlike anions, whose highest, partly localised level lay up to 0.18 above it. The small cell also mixes the valleys, so the conduction edge can lie 0.3 eV above the cell's lowest level, and is then uncertain by about 0.1.", "definition": "A barrier is the step in energy that a carrier meets in passing from the first layer into the second, as the mean of the superlattice's two interfaces. For electrons it is the second layer's conduction edge less the first's, and for holes the first layer's valence edge less the second's.", "barriers_eV": {"HSE06": {"electrons": -0.025, "holes": -0.089}, "HSE06 with spin–orbit coupling": {"electrons": -0.025, "holes": -0.09}}, "alignment_as_calculated": "of type I, with both carriers in the second layer, though its smaller barrier is near enough to zero for the method's error to change the type", "first_layer": {"material": "Si0.25Ge0.6875Sn0.0625", "cell": "one special quasirandom structure of 32 atoms", "unstrained_a_by_Vegards_law_A": 5.651, "mean_strain_in_plane_percent": -0.02, "strain_along_growth_axis_percent": -0.05, "mean_tensile_stress_in_plane_GPa": 0.1, "mean_bond_lengths_A": {"Ge–Ge": 2.45, "Ge–Sn": 2.559, "Si–Ge": 2.416, "Si–Si": 2.378, "Si–Sn": 2.542}, "band_gap_eV": {"HSE06": 0.926, "HSE06 with spin–orbit coupling": 0.831}, "HSE06_valleys_above_conduction_edge_eV": {"Δ": [0.03, 0.04, 0.0], "L": [0.07, 0.04, 0.03, 0.03], "X": [0.13, 0.17, 0.08], "Γ": [0.41]}, "splitting_of_top_two_valence_bands_from_its_parents_under_this_strain_eV": 0.002, "small_cells_own_highest_level_above_the_valence_edge_eV": 0.022, "structure_before_relaxing": {"cell_A": [[7.99, 0.0, 0.0], [0.0, 7.99, 0.0], [0.0, 0.0, 11.304]], "symbols": ["Ge", "Ge", "Ge", "Ge", "Ge", "Ge", "Ge", "Ge", "Si", "Ge", "Ge", "Ge", "Ge", "Ge", "Si", "Ge", "Si", "Si", "Ge", "Si", "Ge", "Ge", "Sn", "Si", "Si", "Ge", "Si", "Sn", "Ge", "Ge", "Ge", "Ge"], "positions_A": [[0.0, 0.0, 0.706], [1.998, 0.0, 2.119], [1.998, 1.998, 3.532], [0.0, 1.998, 4.945], [0.0, 0.0, 6.358], [1.998, 0.0, 7.771], [1.998, 1.998, 9.184], [0.0, 1.998, 10.597], [0.0, 3.995, 0.706], [1.998, 3.995, 2.119], [1.998, 5.993, 3.532], [0.0, 5.993, 4.945], [0.0, 3.995, 6.358], [1.998, 3.995, 7.771], [1.998, 5.993, 9.184], [0.0, 5.993, 10.597], [3.995, 0.0, 0.706], [5.993, 0.0, 2.119], [5.993, 1.998, 3.532], [3.995, 1.998, 4.945], [3.995, 0.0, 6.358], [5.993, 0.0, 7.771], [5.993, 1.998, 9.184], [3.995, 1.998, 10.597], [3.995, 3.995, 0.706], [5.993, 3.995, 2.119], [5.993, 5.993, 3.532], [3.995, 5.993, 4.945], [3.995, 3.995, 6.358], [5.993, 3.995, 7.771], [5.993, 5.993, 9.184], [3.995, 5.993, 10.597]]}, "structure_after_relaxing": {"cell_A": [[7.99, 0.0, 0.0], [0.0, 7.99, 0.0], [0.0, 0.0, 11.296]], "symbols": ["Ge", "Ge", "Ge", "Ge", "Ge", "Ge", "Ge", "Ge", "Si", "Ge", "Ge", "Ge", "Ge", "Ge", "Si", "Ge", "Si", "Si", "Ge", "Si", "Ge", "Ge", "Sn", "Si", "Si", "Ge", "Si", "Sn", "Ge", "Ge", "Ge", "Ge"], "positions_A": [[-0.011, 0.001, 0.733], [2.017, 0.006, 2.098], [2.028, 2.002, 3.539], [0.0, 1.994, 4.93], [0.017, -0.018, 6.334], [1.991, -0.011, 7.823], [2.016, 1.998, 9.253], [0.083, 2.023, 10.698], [0.016, 3.996, 0.711], [1.99, 3.989, 2.073], [1.917, 5.988, 3.432], [-0.019, 5.999, 4.87], [0.013, 4.015, 6.326], [1.996, 4.006, 7.815], [2.007, 5.992, 9.2], [0.023, 5.97, 10.592], [4.004, 0.003, 0.731], [5.976, -0.007, 2.089], [5.962, 1.974, 3.516], [3.994, 1.997, 4.946], [3.976, 0.089, 6.386], [6.001, -0.062, 7.723], [5.979, 2.002, 9.242], [3.915, 1.993, 10.728], [3.979, 3.991, 0.709], [6.001, 4.001, 2.064], [6.071, 6.015, 3.4], [4.01, 5.994, 4.884], [3.98, 3.907, 6.377], [5.997, 4.056, 7.714], [5.982, 5.987, 9.182], [3.97, 5.995, 10.617]]}}, "second_layer": {"material": "Ge", "cell": "four atoms", "unstrained_a_by_Vegards_law_A": 5.65, "mean_strain_in_plane_percent": 0.0, "strain_along_growth_axis_percent": 0.0, "mean_tensile_stress_in_plane_GPa": -0.0, "mean_bond_lengths_A": {"Ge–Ge": 2.447}, "band_gap_eV": {"HSE06": 0.812, "HSE06 with spin–orbit coupling": 0.716}, "HSE06_valleys_above_conduction_edge_eV": {"L": [-0.0, -0.0, 0.0, 0.0], "Γ": [0.09], "Δ": [0.24, 0.24, 0.24], "X": [0.44, 0.44, 0.44]}, "r2SCAN_splitting_of_top_two_valence_bands_eV": 0.0, "structure_before_relaxing": {"cell_A": [[3.995, 0.0, 0.0], [0.0, 3.995, 0.0], [0.0, 0.0, 5.65]], "symbols": ["Ge", "Ge", "Ge", "Ge"], "positions_A": [[0.0, 0.0, 0.706], [1.998, 0.0, 2.119], [1.998, 1.998, 3.531], [0.0, 1.998, 4.944]]}, "structure_after_relaxing": {"cell_A": [[3.995, 0.0, 0.0], [0.0, 3.995, 0.0], [0.0, 0.0, 5.65]], "symbols": ["Ge", "Ge", "Ge", "Ge"], "positions_A": [[0.0, 0.0, 0.706], [1.998, 0.0, 2.119], [1.998, 1.998, 3.531], [0.0, 1.998, 4.944]]}}, "superlattice_before_relaxing": {"cell_A": [[7.99, 0.0, 0.0], [0.0, 7.99, 0.0], [0.0, 0.0, 33.894]], "symbols": ["Ge", "Ge", "Ge", "Ge", "Ge", "Ge", "Ge", "Ge", "Si", "Ge", "Ge", "Ge", "Ge", "Ge", "Si", "Ge", "Si", "Si", "Ge", "Si", "Ge", "Ge", "Sn", "Si", "Si", "Ge", "Si", "Sn", "Ge", "Ge", "Ge", "Ge", "Ge", "Ge", "Ge", "Ge", "Si", "Ge", "Ge", "Ge", "Si", "Si", "Ge", "Si", "Si", "Ge", "Si", "Sn", "Ge", "Ge", "Ge", "Ge", "Ge", "Ge", "Ge", "Ge", "Ge", "Ge", "Ge", "Ge", "Ge", "Ge", "Ge", "Ge", "Ge", "Ge", "Ge", "Ge", "Ge", "Ge", "Ge", "Ge", "Ge", "Ge", "Ge", "Ge", "Ge", "Ge", "Ge", "Ge", "Ge", "Ge", "Ge", "Ge", "Ge", "Ge", "Ge", "Ge", "Ge", "Ge", "Ge", "Ge", "Ge", "Ge", "Ge", "Ge"], "positions_A": [[7.98, 0.001, 0.733], [2.017, 0.006, 2.098], [2.028, 2.002, 3.539], [0.0, 1.994, 4.93], [0.017, 7.972, 6.334], [1.991, 7.98, 7.823], [2.016, 1.998, 9.253], [0.083, 2.023, 10.698], [0.016, 3.996, 0.711], [1.99, 3.989, 2.073], [1.917, 5.988, 3.432], [7.972, 5.999, 4.87], [0.013, 4.015, 6.326], [1.996, 4.006, 7.815], [2.007, 5.992, 9.2], [0.023, 5.97, 10.592], [4.004, 0.003, 0.731], [5.976, 7.984, 2.089], [5.962, 1.974, 3.516], [3.994, 1.997, 4.946], [3.976, 0.089, 6.386], [6.001, 7.929, 7.723], [5.979, 2.002, 9.242], [3.915, 1.993, 10.728], [3.979, 3.991, 0.709], [6.001, 4.001, 2.064], [6.071, 6.015, 3.4], [4.01, 5.994, 4.884], [3.98, 3.907, 6.377], [5.997, 4.056, 7.714], [5.982, 5.987, 9.182], [3.97, 5.995, 10.617], [7.98, 0.001, 12.029], [2.017, 0.006, 13.394], [2.028, 2.002, 14.835], [0.0, 1.994, 16.226], [0.016, 3.996, 12.007], [1.99, 3.989, 13.369], [1.917, 5.988, 14.728], [7.972, 5.999, 16.166], [4.004, 0.003, 12.027], [5.976, 7.984, 13.385], [5.962, 1.974, 14.812], [3.994, 1.997, 16.241], [3.979, 3.991, 12.005], [6.001, 4.001, 13.36], [6.071, 6.015, 14.696], [4.01, 5.994, 16.18], [7.99, 7.99, 17.65], [1.998, 7.99, 19.063], [1.998, 1.998, 20.475], [7.99, 1.998, 21.888], [7.99, 7.99, 23.3], [1.998, 7.99, 24.713], [1.998, 1.998, 26.125], [7.99, 1.998, 27.538], [7.99, 7.99, 28.95], [1.998, 7.99, 30.363], [1.998, 1.998, 31.775], [7.99, 1.998, 33.188], [7.99, 3.995, 17.65], [1.998, 3.995, 19.063], [1.998, 5.993, 20.475], [7.99, 5.993, 21.888], [7.99, 3.995, 23.3], [1.998, 3.995, 24.713], [1.998, 5.993, 26.125], [7.99, 5.993, 27.538], [7.99, 3.995, 28.95], [1.998, 3.995, 30.363], [1.998, 5.993, 31.775], [7.99, 5.993, 33.188], [3.995, 7.99, 17.65], [5.993, 7.99, 19.063], [5.993, 1.998, 20.475], [3.995, 1.998, 21.888], [3.995, 7.99, 23.3], [5.993, 7.99, 24.713], [5.993, 1.998, 26.125], [3.995, 1.998, 27.538], [3.995, 7.99, 28.95], [5.993, 7.99, 30.363], [5.993, 1.998, 31.775], [3.995, 1.998, 33.188], [3.995, 3.995, 17.65], [5.993, 3.995, 19.063], [5.993, 5.993, 20.475], [3.995, 5.993, 21.888], [3.995, 3.995, 23.3], [5.993, 3.995, 24.713], [5.993, 5.993, 26.125], [3.995, 5.993, 27.538], [3.995, 3.995, 28.95], [5.993, 3.995, 30.363], [5.993, 5.993, 31.775], [3.995, 5.993, 33.188]]}, "superlattice_after_relaxing": {"cell_A": [[7.99, 0.0, 0.0], [0.0, 7.99, 0.0], [0.0, 0.0, 33.894]], "symbols": ["Ge", "Ge", "Ge", "Ge", "Ge", "Ge", "Ge", "Ge", "Si", "Ge", "Ge", "Ge", "Ge", "Ge", "Si", "Ge", "Si", "Si", "Ge", "Si", "Ge", "Ge", "Sn", "Si", "Si", "Ge", "Si", "Sn", "Ge", "Ge", "Ge", "Ge", "Ge", "Ge", "Ge", "Ge", "Si", "Ge", "Ge", "Ge", "Si", "Si", "Ge", "Si", "Si", "Ge", "Si", "Sn", "Ge", "Ge", "Ge", "Ge", "Ge", "Ge", "Ge", "Ge", "Ge", "Ge", "Ge", "Ge", "Ge", "Ge", "Ge", "Ge", "Ge", "Ge", "Ge", "Ge", "Ge", "Ge", "Ge", "Ge", "Ge", "Ge", "Ge", "Ge", "Ge", "Ge", "Ge", "Ge", "Ge", "Ge", "Ge", "Ge", "Ge", "Ge", "Ge", "Ge", "Ge", "Ge", "Ge", "Ge", "Ge", "Ge", "Ge", "Ge"], "positions_A": [[7.955, 0.038, 0.698], [2.013, 0.035, 2.049], [2.031, 2.0, 3.528], [0.007, 1.993, 4.925], [0.025, 7.968, 6.322], [1.993, 7.978, 7.814], [2.018, 1.997, 9.243], [0.085, 2.023, 10.693], [-0.009, 3.959, 0.675], [1.986, 3.955, 2.024], [1.909, 5.986, 3.362], [7.989, 5.998, 4.85], [0.02, 4.017, 6.315], [1.998, 4.006, 7.806], [2.007, 5.992, 9.188], [0.026, 5.969, 10.579], [4.038, 0.001, 0.732], [5.987, 7.99, 2.099], [5.964, 1.972, 3.526], [3.992, 1.996, 4.94], [3.972, 0.081, 6.368], [6.001, 7.924, 7.705], [5.978, 2.001, 9.23], [3.911, 1.993, 10.721], [4.01, 3.992, 0.707], [6.012, 3.992, 2.074], [6.085, 6.014, 3.394], [3.998, 5.993, 4.844], [3.976, 3.913, 6.359], [5.997, 4.058, 7.697], [5.983, 5.987, 9.169], [3.968, 5.995, 10.602], [7.984, -0.006, 12.023], [2.02, -0.006, 13.399], [2.029, 2.004, 14.819], [-0.014, 1.994, 16.186], [0.02, 4.002, 11.999], [1.992, 4.001, 13.371], [1.924, 5.987, 14.768], [7.937, 6.0, 16.168], [3.998, -0.001, 12.015], [5.971, 7.98, 13.362], [5.957, 1.974, 14.775], [4.003, 2.0, 16.213], [3.973, 3.995, 11.992], [5.998, 4.006, 13.338], [6.061, 6.016, 14.675], [4.04, 5.991, 16.216], [7.973, 7.993, 17.611], [1.977, 8.011, 19.048], [1.965, 2.001, 20.485], [7.995, 1.999, 21.935], [7.992, 7.977, 23.313], [1.998, 7.985, 24.724], [1.996, 1.997, 26.136], [7.992, 1.998, 27.559], [7.994, 7.989, 28.978], [2.003, 7.987, 30.398], [2.018, 1.995, 31.812], [7.974, 2.023, 33.167], [7.966, 3.997, 17.6], [1.974, 3.976, 19.038], [1.999, 5.991, 20.444], [7.99, 5.993, 21.87], [7.991, 4.01, 23.315], [1.999, 4.001, 24.726], [1.999, 5.995, 26.142], [7.993, 5.992, 27.559], [7.998, 3.996, 28.981], [2.011, 3.998, 30.4], [2.005, 5.994, 31.826], [7.985, 5.97, 33.234], [4.002, 8.111, 17.681], [6.005, 8.021, 19.073], [6.02, 1.998, 20.516], [3.986, 2.0, 21.882], [3.99, 7.99, 23.3], [5.99, 7.986, 24.721], [5.994, 1.998, 26.137], [3.993, 1.995, 27.553], [3.994, 7.986, 28.971], [5.99, 7.983, 30.385], [5.977, 2.002, 31.774], [4.017, 1.992, 33.247], [4.01, 3.875, 17.684], [6.008, 3.966, 19.077], [5.984, 5.995, 20.457], [3.989, 5.993, 21.878], [3.991, 3.997, 23.301], [5.989, 4.0, 24.723], [5.991, 5.994, 26.143], [3.992, 5.995, 27.552], [3.991, 4.0, 28.961], [5.983, 4.002, 30.374], [5.992, 5.986, 31.807], [4.007, 5.996, 33.252]]}, "run_times": ["r²SCAN+rVV10 relaxation of a strained layer in VASP, 2 runs (4 to 32 atoms): 76 to 1,189 s each on 16 vCPUs (AMD EPYC, Intel Xeon).", "r²SCAN and HSE06 levels of a strained layer in VASP, 2 runs (4 to 32 atoms): 237 to 3,807 s each on 16 vCPUs (AMD EPYC, Intel Xeon).", "r²SCAN levels of a strained layer, without and with spin–orbit coupling, in VASP, 2 runs (4 to 32 atoms): 44 to 724 s each on 16 vCPUs (AMD EPYC).", "r²SCAN relaxation of the superlattice in VASP, 2 runs (96 atoms): 3,238 to 4,770 s each on 60 vCPUs (AMD EPYC)."]}